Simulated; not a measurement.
{"formula": "Cs2ThBr6", "space_group": "Fm-3m", "property": "band gap", "method": {"name": "HSE06, without phonons or spin–orbit coupling, but for the values that name the coupling", "program": "dft"}, "notes": ["The change that spin–orbit coupling makes to the gap is from HSE06 made self-consistent with it."], "structure": {"cell": {"a": 11.111}, "sites": [["Cs", "8c", 0.25, 0.25, 0.25], ["Th", "4a", 0, 0, 0], ["Br", "24e", 0.2548, 0, 0]], "relaxed_in": "r²SCAN+rVV10", "starting_structure": "a calculated one from the Open Quantum Materials Database"}, "values": {"band_gap_eV": 5.25, "gap_type": "direct", "valence_top_at": "Γ", "conduction_bottom_at": "Γ", "least_direct_gap_eV": 5.25, "band_gap_with_spin_orbit_eV": 5.09, "least_direct_gap_with_spin_orbit_eV": 5.09}, "ground_state": {"method": "r²SCAN+rVV10", "program": "dft", "energy_above_hull_meV_per_atom": 0, "band_gap_eV": 4.47, "band_gap_with_spin_orbit_eV": 4.33, "magnetic_order": "none"}, "notes_on_the_results": {"on_the_method": {"known_error": "In our tests on ten ionic halides to which it gave 4 to 6 eV, HSE06 was 1.1 to 2.6 eV narrower than the measured band gap."}}, "run_times": {"this_property": ["HSE06 single point with band energies, 2 runs (9 atoms, 16 k-points): 6 s (bands at 2 k-points) and 17 s (bands at 1 k-point) on 16 vCPUs.", "HSE06+SOC single point with band energies (9 atoms, 16 k-points, bands at 1 k-point): 22 s on 16 vCPUs (AMD EPYC).", "Together these used 12 vCPU-minutes."]}}